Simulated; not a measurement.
{"formula": "Ca3MoN4", "space_group": "Pmn2_1", "property": "piezoelectric response", "method": {"name": "r²SCAN, from the Berry phases and stresses of strained cells, the Born charges and the vibrations at Γ, at 0 K", "program": "dft", "known_error": "In our tests of r²SCAN on three crystals like wurtzite, d₃₃ was 2 to 20% from the measured one, and a soft crystal's coefficients, or those whose electrons' and atoms' parts largely cancel, can be much further off."}, "notes": ["The coefficients are the independent ones of one domain, in Voigt's notation, with x along a and y in the plane of a and b. e is for a held strain, and d for a free crystal. Both change sign in the inverted crystal.", "The remaining notes are on the crystal's structure and ground state.", "The gap in r²SCAN is typically 20 to 30% too narrow, by our tests."], "structure": {"cell": {"a": 7.644, "b": 6.61, "c": 5.173}, "sites": [["Ca", "2a", 0, 0.1512, 0], ["Ca", "4b", 0.2436, 0.3276, 0.5], ["Mo", "2a", 0, 0.8241, 0.4552], ["N", "2a", 0, 0.1041, 0.5291], ["N", "2a", 0, 0.8205, 0.1031], ["N", "4b", 0.2113, 0.6876, 0.5335]], "relaxed_in": "r²SCAN", "starting_structure": "a calculated one from the Open Quantum Materials Database"}, "values": {"largest_longitudinal_e_C_per_m2": 1.54, "largest_longitudinal_d_pC_per_N": 36.3, "largest_shear_d_pC_per_N": 39.0, "size_of_hydrostatic_d_pC_per_N": 12.8, "largest_longitudinal_g_mV_m_per_N": 202, "largest_thickness_coupling_k2_percent": 19.5, "largest_shear_thickness_coupling_k2_percent": 26.9, "largest_clamped_film_e31f_C_per_m2": 1.7, "largest_harvesting_figure_GPa": 20.6, "e_C_per_m2": {"e15": 0.24, "e24": 0.22, "e31": 0.47, "e32": 0.45, "e33": -1.54}, "d_pC_per_N": {"d15": 3.8, "d24": 3.8, "d31": 13.4, "d32": 10.1, "d33": -36.3}, "elastic_constants_GPa": {"C11": 145, "C12": 102, "C13": 68.9, "C22": 148, "C23": 66.4, "C33": 86.3, "C44": 58.6, "C55": 62.3, "C66": 12.9}}, "ground_state": {"method": "r²SCAN", "program": "dft", "energy_above_hull_meV_per_atom": 0, "magnetic_order": "none"}, "notes_on_the_results": {"notes": ["The longitudinal e is largest in size along c, at −1.54 C/m². Of that, +0.56 comes from the electrons with the atoms held, and −2.10 from the atoms' shifts.", "A plate's most nearly longitudinal thickness vibration has a coupling k² of up to 19.5%, with the plate's normal along c. Along it, the static permittivity with the cell held is 12.8, and the stiffness against stretching is 86 GPa. A shear thickness vibration's k² is up to 26.9%, with the normal along (x, y, z) = (0.44, 0.34, 0.83). Its motion is along (x, y, z) = (−0.55, −0.45, 0.70), with an e of 0.92 C/m² in size and a stiffness at zero field of 21.9 GPa. The static permittivity along that normal is 11.9.", "In a film that its substrate holds in the plane, the transverse coefficient e₃₁,f, which is the charge on its faces for a stretch in the plane, is up to 1.70 C/m² in size, with the film's normal along c. With that normal, e₃₁,f is +1.70 C/m² for a stretch along (x, y, z) = (1.00, 0.00, 0.00), against +1.64 for one across that. Of the +1.70, −0.80 comes from the electrons with the atoms held, and +2.50 from the atoms' shifts. The harvesting figure e₃₁,f²/ε is up to 20.6 GPa, with the normal along c, where the film's relative permittivity is 15.9.", "In size, the largest longitudinal d is 36.3 pC/N, along c. The largest voltage coefficient g of a plate with electrodes on its faces, which is d over the free crystal's permittivity, both along its normal, is 202 mV m/N, along c. The largest shear coefficient of any cut is 39.0 pC/N in size, with the field along (x, y, z) = (0.57, 0.00, 0.82), and the shear in a plane that contains the field. The hydrostatic coefficient, which is the polarisation that an equal pressure on all sides gives, is 12.8 pC/N in size. For a field along the polar axis, in whichever sense gives the larger result, the least of the three principal strain coefficients is −13.4 pC/N."]}, "run_times": {"this_property": ["r²SCAN DFPT Γ-point phonons, permittivity and Born charges with their ground state (16 atoms, 60 k-points, further k-points of its own for the field's response): 42 s on 16 vCPUs (AMD EPYC).", "r²SCAN single point with Berry-phase polarisation, 7 runs (16 atoms, 80 k-points): 20 to 31 s each on 4 vCPUs (Intel Xeon), summing to 3.2 min.", "Together these used 24 vCPU-minutes."]}}